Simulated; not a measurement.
{"formula": "C15H13N3O2S", "space_group": "P-1", "property": "refractive index and optical absorption", "method": {"name": "r²SCAN+rVV10 by independent particles, moved to HSE06's gap, without excitons, local fields, phonons or spin–orbit coupling", "program": "dft", "known_error": "In our tests on three crystals of molecules or rare-gas atoms the refractive index was 6 to 9% too high, partly because their relaxed cells are denser than the measured ones."}, "notes": ["Local fields, which are strong in a molecule or a molecular ion, would lower the index most along its bonds, and can halve the birefringence, though they hardly changed a carbonate's.", "The onsets rest on HSE06's gap, which is too narrow in such crystals, and leave out excitons, which lower a real edge and so take back much of that error, or reverse it. In our two tests, that gap lay 0.3 and 0.4 eV above the measured edge of absorption.", "Coordinates of k are in the reciprocal axes of the conventional cell."], "caution": "The crystal's structure or ground state is in some doubt; see the notes after the results.", "values": {"refractive_index_at_long_wavelengths": 1.95, "electronic_permittivity": 3.8, "refractive_index_at_589_nm": 2.2, "refractive_index_at_589_nm_by_polarisation": {"at 23° from a": 1.72, "at 30° from c": 2.01, "at 28° from b": 2.75}, "birefringence_at_long_wavelengths": 0.555, "birefringence_at_589_nm": 1.037, "abbe_number": null, "onset_of_direct_absorption_at_1_per_μm_eV": 2.36, "onset_above_band_gap_eV": 0.02, "onset_of_direct_absorption_at_10_per_μm_eV": 2.52, "direct_absorption_at_589_nm_per_μm": 0, "efficiency_of_an_ideal_solar_cell_0.5_μm_thick_by_direct_absorption_percent": 14.0}, "structure": {"cell": {"a": 6.866, "b": 9.023, "c": 12.09, "alpha": 93.96, "beta": 105.02, "gamma": 110.82}, "sites": [["C", "2i", 0.0146, 0.3143, 0.0451], ["C", "2i", 0.0878, 0.1365, 0.8771], ["C", "2i", 0.1241, 0.9036, 0.1174], ["C", "2i", 0.1595, 0.8151, 0.0314], ["C", "2i", 0.2264, 0.3531, 0.0389], ["C", "2i", 0.2191, 0.3908, 0.6152], ["C", "2i", 0.2492, 0.4836, 0.4527], ["C", "2i", 0.2645, 0.2634, 0.9551], ["C", "2i", 0.2609, 0.5039, 0.341], ["C", "2i", 0.2666, 0.5561, 0.641], ["C", "2i", 0.2842, 0.6158, 0.5377], ["C", "2i", 0.3022, 0.6568, 0.315], ["C", "2i", 0.2961, 0.647, 0.7547], ["C", "2i", 0.324, 0.7695, 0.5081], ["C", "2i", 0.3322, 0.7882, 0.3971], ["H", "2i", 0.0142, 0.615, 0.8896], ["H", "2i", 0.1719, 0.2363, 0.4598], ["H", "2i", 0.2386, 0.4028, 0.2786], ["H", "2i", 0.259, 1.0026, 0.179], ["H", "2i", 0.2667, 0.566, 0.8169], ["H", "2i", 0.1855, 0.7104, 0.7459], ["H", "2i", 0.3127, 0.6779, 0.229], ["H", "2i", 0.3236, 0.8482, 0.0252], ["H", "2i", 0.3622, 0.4525, 0.1002], ["H", "2i", 0.343, 0.8694, 0.5709], ["H", "2i", 0.359, 0.9045, 0.3711], ["H", "2i", 0.4283, 0.2906, 0.9497], ["H", "2i", 0.4619, 0.7394, 0.7898], ["O", "2i", 0.0577, 0.1138, 0.2889], ["O", "2i", 0.3437, 0.0214, 0.8055], ["N", "2i", 0.1492, 0.1451, 0.6572], ["N", "2i", 0.1932, 0.2925, 0.6933], ["N", "2i", 0.2086, 0.3485, 0.5014], ["S", "2i", 0.1332, 0.0326, 0.764]], "relaxed_in": "r²SCAN+rVV10", "starting_structure": "a measured one from the Crystallography Open Database"}, "ground_state": {"method": "r²SCAN+rVV10", "program": "dft", "energy_above_hull_meV_per_atom": 269, "magnetic_order": "none"}, "notes_on_the_results": {"notes": ["Every transition is moved up by 0.63 eV, which makes the least direct gap 2.34 eV, as in HSE06. That is also its band gap.", "The transition across r²SCAN+rVV10's least direct gap, at the zone-boundary point k = (0, 0, 0.5), is forbidden or nearly so: its Kane energy 2|p|²/m is under 0.01 eV. The first transition at that point whose mean Kane energy is 1 eV or more lies 0.69 eV higher.", "Some polarisation reaches 1 per μm at 2.34 eV, and at 3.32 eV all of them do, a spread of 0.98 eV. The first polarisation lies at 22° from b and the last at 49° from c, 77° apart. In between, the strongest absorption falls back to 0.10 per μm, at 2.66 eV.", "Up to 9 eV, the mean ε₂, smoothed by 0.1 eV, has 7 peaks, of which the lowest in energy and the most prominent are 4.0 at 2.8 eV, 4.1 at 3.3 eV, 4.8 at 5.5 eV and 4.6 at 6.1 eV.", "The mean index rises by 0.5171 from 656 to 486 nm, for an Abbe number of 2.3, which doesn't count, since the crystal absorbs at or near those wavelengths.", "Sunlight (AM1.5G) offers 8.3 mA/cm² above the band gap of 2.34 eV, of which a film 500 nm thick on a mirror, with no reflection at its front, absorbs 7.4. With only the radiative loss of a perfect absorber with that gap, a film's efficiency would be 14.0%.", "The remaining notes are on the crystal's structure and ground state.", "Its volume ends 7% smaller than in the measured structure from which it began. The calculation leaves out thermal and zero-point expansion.", "In our tests on crystals of molecules, so narrow a gap in r²SCAN+rVV10 was typically 25 to 40% narrower than HSE06's, which may itself be too narrow."]}, "run_times": {"this_property": ["HSE06 single point with band energies (68 atoms, 18 k-points, bands at 6 k-points): 36 s on 32 vCPUs (AMD EPYC).", "r²SCAN+rVV10 single point with independent-particle optics (68 atoms, 30 k-points, 268 bands, k·p interpolation between the k-points): 46 s on 16 vCPUs (AMD EPYC).", "r²SCAN+rVV10 single point with independent-particle optics (68 atoms, 30 k-points, 1 k-point for the optics, 88 empty bands): 35 s on 16 vCPUs (AMD EPYC).", "Together these used 41 vCPU-minutes."]}}